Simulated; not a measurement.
{"formula": "Ba2Ca2BiAsO", "space_group": "I4mm", "property": "refractive index and optical absorption", "method": {"name": "r²SCAN with spin–orbit coupling, by independent particles, with the shift that would give HSE06's gap without the coupling, and without excitons, local fields or phonons", "program": "dft", "known_error": "In our tests it missed 15 measured gaps of compounds of Tl, Pb or Bi by 0.4 eV on average, mostly too low, and eight refractive indices were 4% too high."}, "notes": ["Each transition is smeared by 0.1 eV, which limits how well an onset is placed.", "The remaining notes are on the crystal's structure and ground state.", "The ground state's two gaps alone don't show whether spin–orbit coupling has inverted the bands.", "Without spin–orbit coupling, the gap in r²SCAN+rVV10 of a compound of Pb, Bi or Po can be far wider than the real one, as it is in PbTe and Bi₂Te₃.", "With spin–orbit coupling a gap in r²SCAN+rVV10 is usually too narrow, unless the bands are inverted, so it needn't be nearer the real one than the gap without."], "caution": "Some of these results are doubtful; see the notes after them.", "structure": {"cell": {"a": 4.805, "c": 17.483}, "sites": [["Ba", "2a", 0, 0, 0], ["Ba", "2a", 0, 0, 0.3368], ["Ca", "4b", 0, 0.5, 0.1577], ["Bi", "2a", 0, 0, 0.7905], ["As", "2a", 0, 0, 0.5391], ["O", "2a", 0, 0, 0.1545]], "relaxed_in": "r²SCAN+rVV10", "starting_structure": "a calculated one from the Open Quantum Materials Database"}, "values": {"refractive_index_at_long_wavelengths": 2.99, "electronic_permittivity": 8.95, "refractive_index_at_589_nm": 3.29, "refractive_index_at_589_nm_by_polarisation": {"across c": 3.27, "along c": 3.32}, "birefringence_at_long_wavelengths": 0.374, "birefringence_at_589_nm": 0.049, "abbe_number": null, "onset_of_direct_absorption_at_1_per_μm_eV": 0.49, "onset_above_band_gap_eV": 0.03, "onset_of_direct_absorption_at_10_per_μm_eV": 2.21, "direct_absorption_at_589_nm_per_μm": 7.1, "efficiency_of_an_ideal_solar_cell_0.5_μm_thick_by_direct_absorption_percent": 11.6}, "ground_state": {"method": "r²SCAN+rVV10", "program": "dft", "energy_above_hull_meV_per_atom": 13, "magnetic_order": "none"}, "notes_on_the_results": {"notes": ["Every transition is moved up by 0.22 eV, which without the coupling would make the least direct gap 0.90 eV, as in HSE06. The coupling narrows r²SCAN's least direct gap by 0.44 eV, to 0.23 eV, which the shift makes 0.45 eV. It narrows r²SCAN's band gap by 0.44 eV, and the same change turns the 0.90 eV in HSE06 into 0.45 eV.", "The absorption at 589 nm is rough: near that height above the edge, a sum on this k-mesh without the coupling is up to 40% off the converged absorption. The absorption that is given below without the coupling is the converged one.", "Some polarisation reaches 1 per μm at 0.45 eV, and at 1.53 eV all of them do, a spread of 1.08 eV. By axis, it is first reached at 0.45 eV across c and 1.53 eV along c.", "Up to 7 eV, the mean ε₂, smoothed, has peaks of 1.7 at 0.7 eV, 7.7 at 3.0 eV and 8.4 at 5.2 eV.", "Light of 589 nm lies above the direct gap, so the index there is the real part of a complex one, which we haven't tested and which can change fast with the wavelength. The mean index rises by 0.1626 from 656 to 486 nm, for an Abbe number of 14.1, which doesn't count, since the crystal absorbs at or near those wavelengths.", "Sunlight (AM1.5G) offers 66.8 mA/cm² above the band gap of 0.45 eV, of which a film 500 nm thick on a mirror, with no reflection at its front, absorbs 62.7. With only the radiative loss of a perfect absorber with that gap, a film's efficiency would be 11.6%.", "Without the coupling, by the same functional and shift, absorption would reach 1 per μm at 0.92 eV, which is 0.02 eV above its band gap of 0.90 eV; the spread between polarisations would be 0.86 eV; at 589 nm the absorption would be 6.8 per μm and the index 3.12; a film's efficiency would be 28.1%.", "The coupling could be strong enough here to have inverted the bands, which this crystal's symmetry wouldn't show. If it has, this isn't an ordinary insulator's spectrum."]}, "run_times": {"this_property": ["r²SCAN single point, 2 runs (7 atoms): 8 s (75 k-points) and 14 s (243 k-points) on 4 vCPUs (AMD EPYC).", "r²SCAN single point with band energies, 6 runs (7 atoms, 147 k-points): from 8 s (bands at 6 k-points) to 66 s (bands at 66 k-points) on 4 vCPUs (AMD EPYC), summing to 2.1 min.", "HSE06 single point (7 atoms, 72 k-points): 16 s on 16 vCPUs (AMD EPYC).", "r²SCAN+SOC single point with band energies (7 atoms, 72 k-points, with a search for the band edges over many further k-points): 20 s on 16 vCPUs (AMD EPYC).", "r²SCAN+SOC ground state and band symmetries (7 atoms, 6×6×6 k-mesh): 37 s on 16 vCPUs (AMD EPYC).", "r²SCAN+SOC single point with independent-particle optics (7 atoms, 147 k-points, 9,408-point k-mesh for the optics, 114 empty bands): 18 min on 32 vCPUs (AMD EPYC).", "r²SCAN single point with independent-particle optics (7 atoms, 147 k-points, 9,408-point k-mesh for the optics, 57 empty bands): 3.0 min on 16 vCPUs (AMD EPYC).", "r²SCAN single point with independent-particle optics (7 atoms, 243 k-points, 57 empty bands): 2.7 min on 4 vCPUs (AMD EPYC).", "Together these used 11 vCPU-hours."]}}